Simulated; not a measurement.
{"formula": "C14H18F6N2O2", "space_group": "P-1", "property": "refractive index and optical absorption", "method": {"name": "r²SCAN+rVV10 by independent particles, moved to HSE06's gap, without excitons, local fields, phonons or spin–orbit coupling", "program": "dft", "known_error": "In our tests on three crystals of molecules or rare-gas atoms the refractive index was 6 to 9% too high, partly because their relaxed cells are denser than the measured ones."}, "notes": ["Local fields, which are strong in a molecule or a molecular ion, would lower the index most along its bonds, and can halve the birefringence, though they hardly changed a carbonate's.", "The onsets rest on HSE06's gap, which is too narrow in such crystals, and leave out excitons, which lower a real edge and so take back much of that error, or reverse it. In our two tests, that gap lay 0.3 and 0.4 eV above the measured edge of absorption.", "Coordinates of k are in the reciprocal axes of the conventional cell.", "The remaining notes are on the crystal's structure and ground state.", "In a crystal of molecules, the gap in r²SCAN+rVV10 was typically 35 to 45% narrower than by G₀W₀ in our tests."], "values": {"refractive_index_at_long_wavelengths": 1.58, "electronic_permittivity": 2.51, "refractive_index_at_589_nm": 1.6, "refractive_index_at_589_nm_by_polarisation": {"nearly perpendicular to the ab plane": 1.53, "at 12° from a": 1.57, "at 6° from b": 1.69}, "birefringence_at_long_wavelengths": 0.14, "birefringence_at_589_nm": 0.155, "abbe_number": 54, "onset_of_direct_absorption_at_1_per_μm_eV": 5.69, "onset_above_band_gap_eV": 0.06, "onset_of_direct_absorption_at_10_per_μm_eV": 5.72, "direct_absorption_at_589_nm_per_μm": 0, "efficiency_of_an_ideal_solar_cell_0.5_μm_thick_by_direct_absorption_percent": 0.0}, "structure": {"cell": {"a": 6.483, "b": 6.689, "c": 9.236, "alpha": 100.49, "beta": 108.74, "gamma": 102.16}, "sites": [["C", "2i", 0.025, 0.5002, 0.0872], ["C", "2i", 0.1012, 0.9277, 0.6768], ["C", "2i", 0.1492, 0.5737, 0.7112], ["C", "2i", 0.1644, 0.3478, 0.1355], ["C", "2i", 0.199, 0.334, 0.3041], ["C", "2i", 0.1945, 0.5543, 0.8797], ["C", "2i", 0.3434, 0.9914, 0.6737], ["H", "2i", 0.0455, 0.4205, 0.6268], ["H", "2i", 0.0781, 0.1886, 0.0531], ["H", "2i", 0.1255, 0.6614, 0.162], ["H", "2i", 0.287, 0.2178, 0.3356], ["H", "2i", 0.2786, 0.4299, 0.894], ["H", "2i", 0.2953, 0.4894, 0.3888], ["H", "2i", 0.3117, 0.7036, 0.9643], ["H", "2i", 0.3067, 0.618, 0.691], ["H", "2i", 0.3315, 0.3993, 0.1284], ["O", "2i", -0.0008, 0.0624, 0.6755], ["N", "2i", 0.0212, 0.7276, 0.6804], ["F", "2i", 0.3675, 0.8628, 0.5546], ["F", "2i", 0.3951, 0.1887, 0.6595], ["F", "2i", 0.5013, 0.9882, 0.8109]], "relaxed_in": "r²SCAN+rVV10", "starting_structure": "a measured one from the Crystallography Open Database"}, "ground_state": {"method": "r²SCAN+rVV10", "program": "dft", "energy_above_hull_meV_per_atom": 253, "magnetic_order": "none"}, "notes_on_the_results": {"notes": ["Every transition is moved up by 1.07 eV, which makes the least direct gap 5.69 eV, as in HSE06. The band gap in HSE06 is 5.63 eV, and without phonons nothing is absorbed between the two.", "The transition across r²SCAN+rVV10's least direct gap, at the zone-boundary point k = (0.5, −0.5, 0), is forbidden or nearly so: its Kane energy 2|p|²/m is under 0.01 eV. The first transition at that point whose mean Kane energy is 1 eV or more lies 0.31 eV higher. But absorption is strong just above that gap, so the transition across the least direct gap doesn't describe the edge.", "Some polarisation reaches 1 per μm at 5.69 eV, and each has done so by 7.24 eV. But they don't all reach it at once until 7.55 eV.", "Up to 13 eV, the mean ε₂, smoothed by 0.1 eV, has peaks of 1.8 at 5.9 eV, 0.30 at 8.2 eV and 1.3 at 9.6 eV.", "The remaining notes are on the crystal's structure and ground state.", "Its volume ends 5% smaller than in the measured structure from which it began. The calculation leaves out thermal and zero-point expansion."]}, "run_times": {"this_property": ["HSE06 single point with band energies (42 atoms, 18 k-points, bands at 7 k-points): 28 s on 16 vCPUs (AMD EPYC).", "r²SCAN+rVV10 single point with independent-particle optics (42 atoms, 60 k-points, 162 bands, k·p interpolation between the k-points): 39 s on 16 vCPUs (Intel Xeon).", "r²SCAN+rVV10 single point with independent-particle optics (42 atoms, 60 k-points, 1 k-point for the optics, 65 empty bands): 23 s on 16 vCPUs (Intel Xeon).", "Together these used 24 vCPU-minutes."]}}